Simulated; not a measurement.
{"formula": "SrLaFeSnO6", "space_group": "Pc", "property": "lattice thermal conductivity", "of": {"temperature_K": 600}, "method": {"name": "the phonons' Boltzmann equation with three-phonon, four-phonon and isotope scattering but none by spins, and wave-like tunnelling between branches, on forces from r²SCAN+U", "program": "The DFT code, phono3py 4.13 and FourPhonon 1.3, with our own scripts for the force constants", "known_error": "In our test of r²SCAN near 300 K on 7 crystals with such strongly damped phonons, it was typically a factor of 1.4 from the measured value, and mostly too low. None of those was a metal or a magnet, or held hydrogen."}, "notes": ["The crystal is taken as perfectly ordered, and any mixing of its elements on one kind of site, as in a solid solution, would usually lower the conductivity, and greatly if their masses differ widely.", "The conductivity is a mean over directions, for the perfect lattice as it is at 0 K, whether or not that survives to this temperature.", "The force constants were fitted to the forces in 70 randomly displaced supercells, with Born charges found by perturbation theory with PBEsol+U, on the crystal as relaxed in that, with a U of 3.5 eV on Fe.", "The forces are those of the antiferromagnetic state that was calculated, at 0 K. Heat that the spins carry is left out, and so is their scattering of phonons. That scattering would lower the lattice's part, above all where the spins are disordered. In our test at 300 K, MnF₂, MnO and MnTe, and NiO and Fe₂O₃ with a U, came out at 0.7 to 1.4 times their measured conductivities, but Cr₂O₃ at 3.4 times.", "The strongest bonds set the cubic forces' share, which says little of a loosely held atom.", "The carriers' medians are weighted by the heat that each mode carries, and that of the free path needn't be the product of the other two. These medians follow whichever modes still carry the heat, so more scattering can raise them.", "Branches are counted from the lowest at each wavevector.", "The phonons' mesh has 405 wavevectors, and a listed mode's share of the heat is that of all its equivalent wavevectors together. The modes nearest Γ also stand for the longer waves that the mesh misses, so their shares, and those of the lowest frequencies, depend on the mesh.", "Tunnelling between branches is in the conductivity, and is left out of the shares of the heat and of the medians.", "The heat capacity and the diffusivity too are the vibrations' alone.", "Wavevectors q are in the reciprocal axes of the conventional cell.", "The values leave out spin–orbit coupling.", "The remaining notes are on the crystal's structure and ground state.", "In our tests on oxides, the gap in r²SCAN with a U missed measured ones by 0.5 eV on average, and was about as often too wide as too narrow.", "r²SCAN+U can choose the wrong magnetic order, or give one to a crystal that really has none."], "caution": "Some of these results are doubtful; see the notes after them.", "structure": {"cell": {"a": 5.644, "b": 5.68, "c": 9.771, "beta": 125.16}, "sites": [["Sr", "2a", 0, 0.2231, 0], ["La", "2a", 0.4846, 0.2874, 0.4993], ["Fe", "2a", 0.2445, 0.2481, 0.7504], ["Sn", "2a", 0.7441, 0.2466, 0.2498], ["O", "2a", 0.0064, 0.4708, 0.7877], ["O", "2a", 0.0783, 0.0371, 0.292], ["O", "2a", 0.4264, 0.4731, 0.2117], ["O", "2a", 0.4906, 0.0421, 0.7078], ["O", "2a", 0.5586, 0.2707, 0.9974], ["O", "2a", 0.9128, 0.236, 0.5016]], "relaxed_in": "r²SCAN+U (U = 2.5 eV on Fe)", "starting_structure": "a calculated one from the Materials Project"}, "values": {"conductivity_W_per_m_K": 2.3, "conductivity_by_axis_W_per_m_K": {"a": 2.4, "b": 2.2, "c": 2.4}, "isotopically_pure_conductivity_W_per_m_K": 2.3, "conductivity_in_100_nm_grains_W_per_m_K": 1.9, "conductivity_by_axis_within_one_100_nm_grain_W_per_m_K": {"a": 1.9, "b": 1.8, "c": 2.0}, "frequency_below_which_heat_is_carried_in_100_nm_grains_cm-1": {"50%": 62, "90%": 271}, "percent_of_heat_by_the_lowest_three_branches_in_100_nm_grains": 69, "lattice_thermal_diffusivity_mm2_per_s": 0.75, "isochoric_heat_capacity_MJ_per_m3_K": 3.06, "heat_carriers": {"median_free_path_nm": 27, "median_speed_km_per_s": 3.2, "median_lifetime_ps": 6.2, "percent_of_heat_capacity_that_carries_half_the_heat": 0.26}, "frequency_below_which_heat_is_carried_cm-1": {"50%": 53, "90%": 225}, "percent_of_heat_by_frequency_cm-1": {"0 to 50": 37, "50 to 100": 44, "100 to 150": 3, "150 to 200": 6, "200 to 250": 3, "250 to 300": 2, "300 to 350": 2, "over 350": 5}, "percent_of_heat_by_branch": {"1": 22, "2": 29, "3": 26, "4": 1, "5": 2, "6": 1, "7 to 60": 19}, "modes_that_carry_the_most_heat": [{"branch": 3, "at": "q = (1/9, 0, −1/5)", "equivalent_wavevectors": 2, "frequency_cm-1": 50, "speed_km_per_s": 6.4, "lifetime_ps": 12, "percent_of_heat": 4.7}, {"branch": 3, "at": "q = (1/9, 0, 0)", "equivalent_wavevectors": 2, "frequency_cm-1": 52, "speed_km_per_s": 6.2, "lifetime_ps": 12, "percent_of_heat": 4.5}, {"branch": 2, "at": "q = (0, 1/9, 0)", "equivalent_wavevectors": 2, "frequency_cm-1": 25, "speed_km_per_s": 3.8, "lifetime_ps": 30, "percent_of_heat": 3.4}, {"branch": 3, "at": "q = (1/9, 1/9, −1/5)", "equivalent_wavevectors": 4, "frequency_cm-1": 63, "speed_km_per_s": 5.8, "lifetime_ps": 6.2, "percent_of_heat": 3.2}, {"branch": 3, "at": "q = (0, 1/9, 0)", "equivalent_wavevectors": 2, "frequency_cm-1": 40, "speed_km_per_s": 5.7, "lifetime_ps": 12, "percent_of_heat": 3.1}, {"branch": 3, "at": "q = (0, 1/9, 1/5)", "equivalent_wavevectors": 4, "frequency_cm-1": 67, "speed_km_per_s": 5.6, "lifetime_ps": 6.2, "percent_of_heat": 3.0}, {"branch": 3, "at": "q = (1/9, 1/9, 0)", "equivalent_wavevectors": 4, "frequency_cm-1": 65, "speed_km_per_s": 5.8, "lifetime_ps": 5.3, "percent_of_heat": 2.8}, {"branch": 3, "at": "q = (0, 0, 1/5)", "equivalent_wavevectors": 2, "frequency_cm-1": 53, "speed_km_per_s": 6.0, "lifetime_ps": 7.9, "percent_of_heat": 2.8}], "heat_capacity_weighted_anharmonic_linewidth_percent_of_frequency": 6.4, "cubic_forces_at_classical_thermal_displacements_percent_of_harmonic": 21, "four_phonon_percent_of_heat_carrying_phonons_scattering": 13, "tunnelling_percent_of_conductivity": 30}, "ground_state": {"method": "r²SCAN+U", "program": "dft", "energy_above_hull_meV_per_atom": 24, "magnetic_order": "antiferromagnetic"}, "notes_on_the_results": {"notes": ["The conductivity would be 11% higher without four-phonon scattering, and unchanged in the relaxation-time approximation.", "Our own correction for the longest sound waves, which phono3py's mesh samples poorly, gives 14% of the conductivity.", "The grains' walls are taken to scatter every phonon. The conductivity in grains includes 0.70 W/(m K) of tunnelling, which was calculated again with the walls' scattering added to the modes' widths. The values by axis within one grain include tunnelling.", "Tunnelling isn't calculated again for the mean values without four-phonon scattering and with one isotope of each element, but is held at 0.70 W/(m K).", "By the fitted force constants, the lowest optical mode at Γ is 89 cm⁻¹, moving the atoms mostly along b, with 72% of its kinetic energy on La and 15% on O; and the lowest mode of the waves that double the cell, at q = (0, 0, 1/2), is 69 cm⁻¹, moving the atoms mostly along b, with 41% of its kinetic energy on La, 20% on Sr, 17% on Sn and 14% on O. A mode can be low because its atoms are heavy, so these shares needn't show which atom is held most loosely.", "At 600 K its phonons are strongly damped. Heat then also shifts their frequencies, which is left out, and can change the value by a third or more.", "A separate calculation of its harmonic spectrum, by frozen waves, found no imaginary mode at its own wavevectors."]}, "run_times": {"this_property": ["Drawing of randomly displaced supercells: 7 s on 4 vCPUs (AMD EPYC).", "r²SCAN+U single point, 17 runs (spin-polarised): from 1.8 min (120 atoms, 4 k-points) to 15 min (200 atoms, 2 k-points) on 4 vCPUs, summing to 74 min.", "r²SCAN+U single point, 7 runs (spin-polarised): from 4 s (120 atoms, 4 k-points) to 6 s (200 atoms, 4 k-points) on one H100 GPU, summing to 33 s.", "r²SCAN+U single point, 50 runs (spin-polarised): from 35 s (160 atoms, 2 k-points) to 7.6 min (200 atoms, 4 k-points) on 16 vCPUs, summing to 89 min.", "PBEsol+U single point, 2 runs (40 atoms, spin-polarised): 37 s (16 k-points) and 4.2 min (75 k-points) on 4 vCPUs.", "PBEsol+U relaxation (40 atoms, 16 k-points, spin-polarised, 5 steps): 49 s on 4 vCPUs (AMD EPYC 9R45).", "PBEsol+U single point with band energies (40 atoms, 75 k-points, bands at 69 k-points, spin-polarised): 1.7 min on 16 vCPUs (AMD EPYC).", "PBEsol+U single point with band energies (40 atoms, 75 k-points, bands at 45 k-points, spin-polarised): 6.0 min on 4 vCPUs (AMD EPYC 9R14).", "PBEsol+U DFPT permittivity and Born charges with their ground state (40 atoms, 32 k-points, 32-point k-mesh for the field's response in a reduced basis, spin-polarised): 6.8 min on one H100 GPU.", "phono3py and FourPhonon, phonon Boltzmann transport with three-phonon scattering and randomly sampled four-phonon processes, after a fit of force constants to given forces (20 atoms, 405 three-phonon q-points): 13 min on 16 vCPUs (AMD EPYC).", "Together these used 33 vCPU-hours and 7.3 min of an H100."]}}